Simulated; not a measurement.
{"formula": "Ti8NiAg3", "space_group": "P4/mmm", "property": "magnetic moments under pressure", "method": {"name": "r²SCAN, from cells of slightly less and more volume with the shape and atoms relaxed, at 0 K", "program": "dft", "known_error": "In our tests of r²SCAN on three strongly magnetic metals, the net moment's fall with pressure was within 12% of the measured one in two of them, but three times too small in YFe₂, and in 29 crystals whose d ln m/d ln V was 1 or more, another meta-GGA found no magnetic order in half, and typically differed by a factor of two in the rest."}, "caution": "The crystal's structure or ground state is in some doubt; see the notes after the results.", "structure": {"cell": {"a": 2.954, "c": 22.61}, "sites": [["Ti", "2g", 0, 0, 0.15], ["Ti", "2g", 0, 0, 0.3286], ["Ti", "2h", 0.5, 0.5, 0.0682], ["Ti", "2h", 0.5, 0.5, 0.4104], ["Ni", "1a", 0, 0, 0], ["Ag", "1b", 0, 0, 0.5], ["Ag", "2h", 0.5, 0.5, 0.2391]], "relaxed_in": "r²SCAN", "starting_structure": "a guess, made by putting other elements into another crystal's structure, and relaxing or resizing it with learned potentials"}, "values": {"log_moment_slope_with_log_volume": 8.18, "hydrostatic_bulk_modulus_GPa": 126}, "ground_state": {"method": "r²SCAN", "program": "dft", "energy_above_hull_meV_per_atom": 0, "magnetic_order": "antiferromagnetic", "kind_of_order_is_decided_in_this_method": false}, "notes_on_the_results": {"notes": ["With 2% less and more volume (steps of 0.02 in ln V), and the shape and atoms relaxed, in the same magnetic order, the pressure changes by +2.64 and −2.41 GPa, which is a bulk modulus of 126 GPa. Each 1% of volume changes a by 0.32% and c by 0.37%.", "The integral of the spin density's size, which is 0.08 μB per atom, changes by −14.35% when squeezed and by +18.36% when stretched, so d ln m/d ln V is 8.18.", "The remaining notes are on the crystal's structure and ground state.", "The magnetic order is undecided, since the lowest states are too close to rank with confidence. Only some starts reach its moments, and DFT often gives such a metal moments that the real one lacks, so this one's may not be real."]}, "run_times": {"this_property": ["r²SCAN relaxation in a fixed cell, 5 runs (24 atoms, 288 k-points, spin-polarised): from 70 s (1 step) to 2.7 min (4 steps) on 16 vCPUs (AMD EPYC), summing to 11 min."]}}